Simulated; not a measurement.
{"formula": "Y2Ni2Zn", "space_group": "C2/c", "property": "plasma frequency and Fermi velocity", "method": {"name": "r²SCAN", "program": "The DFT code and BoltzTraP2 26.3.1", "known_error": "In our tests on 28 metals, its plasma frequencies missed the measured ones by 13% in the median and were mostly too high, most of all in the magnets Fe and FeSn, at 1.7 and 2.6 times the measured."}, "notes": ["BoltzTraP2 interpolated the bands from 846 irreducible k-points. The sums over the Fermi surface are at 300 K, without spin–orbit coupling. The plasma frequency is Drude's, unscreened. All electrons are taken to have one mean free path λ, which isn't calculated. Correlations that make electrons heavier are left out."], "caution": "The crystal's structure or ground state is in some doubt; see the notes after the results.", "values": {"plasma_frequency_eV": 2.81, "rms_fermi_velocity_1e5_m_per_s": 3.01, "resistivity_times_mean_free_path_1e-16_ohm_m2": 20.5, "lowest_plasma_frequency_eV": 2.32, "highest_plasma_frequency_eV": 3.18, "resistivity_times_mean_free_path_along_best_axis_1e-16_ohm_m2": 17.1, "resistivity_times_mean_free_path_along_worst_axis_1e-16_ohm_m2": 27.8}, "structure": {"cell": {"a": 9.322, "b": 5.325, "c": 7.655, "beta": 104.87}, "sites": [["Y", "8f", 0.1466, 0.1528, 0.1464], ["Ni", "8f", 0.1392, 0.358, 0.5039], ["Zn", "4e", 0, 0.6464, 0.25]], "relaxed_in": "r²SCAN", "starting_structure": "a calculated one from the Alexandria database"}, "ground_state": {"method": "r²SCAN", "program": "dft", "energy_above_hull_meV_per_atom": 8, "magnetic_order": "none"}, "notes_on_the_results": {"notes": ["The plasma frequency is 3.18 eV at 6° from c, 2.86 along b and 2.32 at 6° from the normal to the bc plane, with a root mean square of 2.81. On their own k-mesh, these sums have 0.61 states per eV and atom at the Fermi level.", "The resistivity times λ is 17.1 × 10⁻¹⁶ Ω m² at 5° from the normal to the ab plane, 19.2 along b and 27.8 at 5° from a, with a harmonic mean of 20.5.", "The remaining notes are on the crystal's structure and ground state.", "The crystal lies 8 meV per atom above another structure of this formula, one built by analogy with a form of Tb₂Ni₂Zn, in space group Immm."]}, "run_times": {"this_property": ["r²SCAN single point with band energies, 5 runs (10 atoms, 240 k-points): from 9 s (bands at 115 k-points) to 22 s (bands at 846 k-points) on 16 vCPUs (AMD EPYC), summing to 80 s.", "BoltzTraP2, band interpolation and Boltzmann transport, 3 runs (10 atoms, 8 bands): from 4 s (115 irreducible k-points) to 5 s (846 irreducible k-points) on 4 vCPUs (Intel Xeon), summing to 14 s.", "Together these used 22 vCPU-minutes."]}}